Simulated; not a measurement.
{"formula": "Sc4Zn2Al5", "space_group": "P2/m", "property": "orbital make-up of the electronic states", "method": {"name": "r²SCAN, with Löwdin's projections of the states", "program": "our DFT code", "known_error": "In our tests on 61 crystals, our DFT code and VASP agreed within 0.05 eV on a centre and 1 point on a share nine times in ten, but another choice of orbitals often changes a share by 10 to 60% of itself, and typically moves a centre by 0.1 eV, or by 0.3 for an early metal's d and 0.7 for a metal's p."}, "notes": ["Our DFT code projects the states on free atoms' orbitals, made orthogonal by Löwdin's method, and our own script averages over energy, so counts and shares are approximate.", "A shell's centre is the mean energy of the middle 80% of its filled states, over all its element's atoms, and its marks are the means around their 10% and 90% points. Its count includes its share of the bonds, so a formally empty shell has one too.", "In our tests against measurement (in arXiv:1505.05245 and arXiv:2007.11150), r²SCAN put the d states of Zn and Cd 1.6 to 3.2 eV too high.", "Energies are from the Fermi level, and states are counted down to −17 eV. A shell may have gaps between its marks, so its centre is a mean and needn't be a level. Weight in a distant band can pull a mark far out, and the centre too.", "Densities of states are of both spins, and are converged to about 5%, except beside narrow peaks and in dips. Those at the Fermi level are averaged over about 0.1 eV, so beside a steep edge they take in its tail.", "The rest of the states lies in shells that aren't named, such as most elements' outer s, or in no orbital, as between the atoms. Most metals' empty p shells aren't projected on, so their neighbours' counts and shares take in part of that weight.", "The d shell of Sc is wide enough to take in part of the neighbours' states, so its weight in the filled states and at the Fermi level can be too high."], "values": {"filled_shells": {"Sc 3d": {"electrons_per_atom": 2.0, "centre_eV": -1.61, "lower_mark_eV": -4.8, "upper_mark_eV": -0.2}, "Zn 3d": {"electrons_per_atom": 9.9, "centre_eV": -7.47, "lower_mark_eV": -7.8, "upper_mark_eV": -7.1}, "Al 3p": {"electrons_per_atom": 2.5, "centre_eV": -2.69, "lower_mark_eV": -6.4, "upper_mark_eV": -0.6}}, "states_at_the_fermi_level_per_eV_per_atom": 0.64, "mean_states_per_eV_per_atom_in_ranges_from_the_fermi_level": {"−1.5 to 0 eV": 0.58, "−0.3 to 0 eV": 0.63, "0 to 0.3 eV": 0.65, "0 to 1.5 eV": 0.54}, "shares_at_the_fermi_level_percent": {"Sc 3d": 62, "Al 3p": 23, "Zn 3d": 1, "the rest": 15}, "states_at_the_fermi_level_per_eV_per_atom_of_its_element": {"Sc 3d": 1.08, "Zn 3d": 0.018, "Al 3p": 0.32}}, "structure": {"cell": {"a": 7.067, "b": 3.134, "c": 9.185, "beta": 93.9}, "sites": [["Sc", "2m", 0.2203, 0, 0.5567], ["Sc", "2m", 0.3357, 0, 0.1134], ["Zn", "2n", 0.4424, 0.5, 0.3668], ["Al", "1b", 0, 0.5, 0], ["Al", "2n", 0.0684, 0.5, 0.2951], ["Al", "2n", 0.3049, 0.5, 0.8319]], "relaxed_in": "r²SCAN", "starting_structure": "a calculated one from the Alexandria database"}, "ground_state": {"method": "r²SCAN", "program": "our DFT code", "energy_above_hull_meV_per_atom": 91, "magnetic_order": "none"}, "notes_on_the_results": {"notes": ["Within 1.5 eV of the Fermi level the density of states, per eV and atom and averaged over about 0.1 eV, is highest (0.67) at +0.10 eV. Within 1.5 eV of the Fermi level it is lowest (0.39) at +0.75 eV."]}, "run_times": {"this_property": ["Our DFT code, r²SCAN single point with density of states (11 atoms, 220 k-points, 1,470-point k-mesh for the density of states): 23 s on 16 vCPUs (AMD EPYC)."]}}